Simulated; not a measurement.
{"formula": "ScCu6Ga6", "space_group": "Immm", "property": "orbital make-up of the electronic states", "method": {"name": "r²SCAN, with Löwdin's projections of the states", "program": "our DFT code", "known_error": "In our tests on 61 crystals, our DFT code and VASP agreed within 0.05 eV on a centre and 1 point on a share nine times in ten, but another choice of orbitals often changes a share by 10 to 60% of itself, and typically moves a centre by 0.1 eV, or by 0.3 for an early metal's d and 0.7 for a metal's p."}, "notes": ["Our DFT code projects the states on free atoms' orbitals, made orthogonal by Löwdin's method, and our own script averages over energy, so counts and shares are approximate.", "A shell's centre is the mean energy of the middle 80% of its filled states, over all its element's atoms, and its marks are the means around their 10% and 90% points. Its count includes its share of the bonds, so a formally empty shell has one too.", "Energies are from the Fermi level, and states are counted down to −12 eV, or −17 for Sc 3d, Ga 4s and Ga 4p. A shell may have gaps between its marks, so its centre is a mean and needn't be a level. Weight in a distant band can pull a mark far out, and the centre too.", "Densities of states are of both spins, and are converged to about 5%, except beside narrow peaks and in dips. Those at the Fermi level are averaged over about 0.1 eV, so beside a steep edge they take in its tail.", "The rest of the states lies in shells that aren't named, such as most elements' outer s, or in no orbital, as between the atoms. Most metals' empty p shells aren't projected on, so their neighbours' counts and shares take in part of that weight.", "The d shell of Sc is wide enough to take in part of the neighbours' states, so its weight in the filled states and at the Fermi level can be too high."], "values": {"filled_shells": {"Sc 3d": {"electrons_per_atom": 2.0, "centre_eV": -1.99, "lower_mark_eV": -6.3, "upper_mark_eV": -0.3}, "Cu 3d": {"electrons_per_atom": 9.7, "centre_eV": -3.68, "lower_mark_eV": -4.9, "upper_mark_eV": -2.5}, "Ga 4s": {"electrons_per_atom": 1.2, "centre_eV": -6.77, "lower_mark_eV": -10.4, "upper_mark_eV": -2.0}, "Ga 4p": {"electrons_per_atom": 2.5, "centre_eV": -3.96, "lower_mark_eV": -8.7, "upper_mark_eV": -0.8}}, "states_at_the_fermi_level_per_eV_per_atom": 0.23, "mean_states_per_eV_per_atom_in_ranges_from_the_fermi_level": {"−1.5 to 0 eV": 0.36, "−0.3 to 0 eV": 0.27, "0 to 0.3 eV": 0.25, "0 to 1.5 eV": 0.26}, "shares_at_the_fermi_level_percent": {"Ga 4p": 43, "Sc 3d": 22, "Cu 3d": 15, "Ga 4s": 9, "the rest": 10}, "states_at_the_fermi_level_per_eV_per_atom_of_its_element": {"Sc 3d": 0.66, "Cu 3d": 0.078, "Ga 4s": 0.047, "Ga 4p": 0.22}}, "structure": {"cell": {"a": 5.073, "b": 8.332, "c": 8.553}, "sites": [["Sc", "2a", 0, 0, 0], ["Cu", "4h", 0, 0.263, 0.5], ["Cu", "8k", 0.25, 0.25, 0.25], ["Ga", "4g", 0, 0.3447, 0], ["Ga", "4i", 0, 0, 0.3432], ["Ga", "4j", 0.5, 0, 0.1841]], "relaxed_in": "r²SCAN", "starting_structure": "a calculated one from the Alexandria database"}, "ground_state": {"method": "r²SCAN", "program": "our DFT code", "energy_above_hull_meV_per_atom": 0, "magnetic_order": "none"}, "notes_on_the_results": {"notes": ["Within 1.5 eV of the Fermi level the density of states, per eV and atom and averaged over about 0.1 eV, is highest (0.51) at the lower end of that range. Within 1.5 eV of the Fermi level it is lowest (0.23) at the Fermi level."]}, "run_times": {"this_property": ["Our DFT code, r²SCAN single point with density of states (13 atoms, 8×8×8 k-mesh, 15×15×15 k-mesh for the density of states): 61 s on 16 vCPUs (AMD EPYC)."]}}